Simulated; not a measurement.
{"series": "F, at the dangling bond that H110 leaves in a stack of SiO₂ on Si(001) (model 3), and in stacks of the same bonding, by the channel's share of Ge", "what_changes": "the channel's share of Ge", "about": "These values are gathered from the members' own records, and the series may have further members that aren't given here. A pair of members is compared in the methods that have both. The methods disagree on it if two put it in opposite orders, each by more than any stated margin, and it's otherwise too close to tell if one is within that margin. Signs are counted likewise. A percentage is null where the mean size is within the margin. Agreement between methods doesn't show that they're right.", "quantities": [{"quantity": "the binding energy against the free atoms or radicals, in eV, with the Fermi level at mid-gap in the material that each member names", "methods_and_checks": [{"for": ["0%: a dangling bond on Si, backed by three Si, with Si"], "about": "Plane-wave PAW DFT, with waves that fade out about a cutoff of 510 eV and end at 561, the one k-point (¼, ¼, ¼) and 0.01 eV of Gaussian smearing. The meta-GGA r²SCAN and the screened hybrid HSE06 each relaxed all the atoms, at a fixed lattice. The learned potential PET-MAD proposed the forms. Each defect is in its lowest held charge, and a group such as OH is whole unless a note says otherwise. A layer's band edges are calculated apart, in the same functional on a k-mesh, and lined up by the potential at its inner atoms. They are the bulk material's, and lack a thin layer's confinement, though a monolayer's are those of the lone sheet. A crystal's have r²SCAN's shift from spin–orbit coupling, which nothing else has, and a glass's lie in the tails of its bands. Against 10 measured activation energies of H₂'s reaction with dangling bonds and of the H's loss, with zero-point terms, HSE06 was 0.35 eV off on average (16% of their size). That missed our marks, but beat predicting no change between like cases. The others' mean misses were: HISS 0.36 eV (17%), r²SCAN 0.39 eV (18%). At the Si and Ge of a channel, its barriers counted from H₂ in the gas were on average 0.33 eV too low (21%), and its energies to free an H atom 0.48 eV too high (18%). Some of the measured barriers count from H₂ dissolved in the oxide, which could move that first error by 0.1 eV (6%) either way. Those are all in Si, SiGe, SiC or SiO₂, and no other material's, passivant's or step's energy was checked. r²SCAN's anharmonic X–H stretches were on average 2.6% from 12 measured ones, some of them on free surfaces. That failed our check, as it did no better between like cases than predicting no change. Against 10 measured levels of dangling bonds at Si and SiC under SiO₂, HSE06 was 0.58 eV off on average (28% of the gap). That failed our check, as it did no better between like cases than predicting no change. On Si its +1/0 levels were on average 0.31 eV too low (28%), and its 0/−1 levels 0.13 eV too high (12%). On SiC those of a C adatom over a second-layer C, which may not be the measured centre, were 2.01 eV too high (62%). Against 46 measured levels of main-group defects in bulk crystals, placed in the middle of such stacks' channels, HSE06 gave a value for 43, and was 0.13 eV off on average (7% of the gap). That missed our marks, but beat predicting no change between like cases. Against 24 measured levels of transition metals placed likewise, HSE06 was 0.18 eV off on average (13% of the gap). That passed our check. Against 9 measured levels in insulators, which are less surely assigned, HSE06 gave a value for 7, and was 0.54 eV off on average (8% of the insulator's calculated gap), mostly too low. That missed our marks, but beat predicting no change between like cases. Against 36 measured valence offsets at insulators, HSE06 was 0.73 eV off on average (36% of their size), mostly too low. That missed our marks, but beat predicting no change between like cases. HSE06's isotropic hyperfine couplings were a median of 22% from 9 measured ones. That missed our marks, but beat predicting no change between like cases. For SiO₂ on Si(001) (model 3), the HSE06 barrier for holes from Si into amorphous SiO₂, as a mean over its interfaces, is 0.69 eV (15%) under the median of 4 laboratories' measurements. For SiO₂ on Si(001) (model 3), the HSE06 barrier for electrons from the valence edge of Si into amorphous SiO₂, as a mean over its interfaces, is 0.55 eV (13%) under the median of 2 laboratories' measurements. On SiO₂ on Si(001) (model 3): The disorder of so small a cell leaves a built-in field of about 0.5 V/nm in the film, in HSE06, which shifts its levels with depth."}, {"for": ["25%: a dangling bond on Si, backed by three Si, with Si₀.₇₅Ge₀.₂₅"], "about": "Plane-wave PAW DFT, with waves that fade out about a cutoff of 510 eV and end at 561, the one k-point (¼, ¼, ¼) and 0.01 eV of Gaussian smearing. The meta-GGA r²SCAN and the screened hybrid HSE06 each relaxed all the atoms, at a fixed lattice. The learned potential PET-MAD proposed the forms. Each defect is in its lowest held charge, and a group such as OH is whole unless a note says otherwise. A layer's band edges are calculated apart, in the same functional on a k-mesh, and lined up by the potential at its inner atoms. They are the bulk material's, and lack a thin layer's confinement, though a monolayer's are those of the lone sheet. A crystal's have r²SCAN's shift from spin–orbit coupling, which nothing else has, and a glass's lie in the tails of its bands. Against 10 measured activation energies of H₂'s reaction with dangling bonds and of the H's loss, with zero-point terms, HSE06 was 0.35 eV off on average (16% of their size). That missed our marks, but beat predicting no change between like cases. The others' mean misses were: HISS 0.36 eV (17%), r²SCAN 0.39 eV (18%). At the Si and Ge of a channel, its barriers counted from H₂ in the gas were on average 0.33 eV too low (21%), and its energies to free an H atom 0.48 eV too high (18%). Some of the measured barriers count from H₂ dissolved in the oxide, which could move that first error by 0.1 eV (6%) either way. Those are all in Si, SiGe, SiC or SiO₂, and no other material's, passivant's or step's energy was checked. r²SCAN's anharmonic X–H stretches were on average 2.6% from 12 measured ones, some of them on free surfaces. That failed our check, as it did no better between like cases than predicting no change. Against 10 measured levels of dangling bonds at Si and SiC under SiO₂, HSE06 was 0.58 eV off on average (28% of the gap). That failed our check, as it did no better between like cases than predicting no change. On Si its +1/0 levels were on average 0.31 eV too low (28%), and its 0/−1 levels 0.13 eV too high (12%). On SiC those of a C adatom over a second-layer C, which may not be the measured centre, were 2.01 eV too high (62%). Against 46 measured levels of main-group defects in bulk crystals, placed in the middle of such stacks' channels, HSE06 gave a value for 43, and was 0.13 eV off on average (7% of the gap). That missed our marks, but beat predicting no change between like cases. Against 24 measured levels of transition metals placed likewise, HSE06 was 0.18 eV off on average (13% of the gap). That passed our check. Against 9 measured levels in insulators, which are less surely assigned, HSE06 gave a value for 7, and was 0.54 eV off on average (8% of the insulator's calculated gap), mostly too low. That missed our marks, but beat predicting no change between like cases. Against 36 measured valence offsets at insulators, HSE06 was 0.73 eV off on average (36% of their size), mostly too low. That missed our marks, but beat predicting no change between like cases. HSE06's isotropic hyperfine couplings were a median of 22% from 9 measured ones. That missed our marks, but beat predicting no change between like cases. On SiO₂ on strained Si₀.₇₅Ge₀.₂₅(001): The disorder of so small a cell leaves a built-in field of about 0.5 V/nm in the film, in HSE06, which shifts its levels with depth. The alloy's order has two planes of pure Si and two of half Ge in turn, which a trend with depth will follow. The three planes beside interface 2 have no Ge."}, {"for": ["50%: a dangling bond on Si, backed by two Si and one Ge, with Si₀.₅Ge₀.₅"], "about": "Plane-wave PAW DFT, with waves that fade out about a cutoff of 510 eV and end at 561, the one k-point (¼, ¼, ¼) and 0.01 eV of Gaussian smearing. The meta-GGA r²SCAN and the screened hybrid HSE06 each relaxed all the atoms, at a fixed lattice. The learned potential PET-MAD proposed the forms. Each defect is in its lowest held charge, and a group such as OH is whole unless a note says otherwise. A layer's band edges are calculated apart, in the same functional on a k-mesh, and lined up by the potential at its inner atoms. They are the bulk material's, and lack a thin layer's confinement, though a monolayer's are those of the lone sheet. A crystal's have r²SCAN's shift from spin–orbit coupling, which nothing else has, and a glass's lie in the tails of its bands. Against 10 measured activation energies of H₂'s reaction with dangling bonds and of the H's loss, with zero-point terms, HSE06 was 0.35 eV off on average (16% of their size). That missed our marks, but beat predicting no change between like cases. The others' mean misses were: HISS 0.36 eV (17%), r²SCAN 0.39 eV (18%). At the Si and Ge of a channel, its barriers counted from H₂ in the gas were on average 0.33 eV too low (21%), and its energies to free an H atom 0.48 eV too high (18%). Some of the measured barriers count from H₂ dissolved in the oxide, which could move that first error by 0.1 eV (6%) either way. Those are all in Si, SiGe, SiC or SiO₂, and no other material's, passivant's or step's energy was checked. r²SCAN's anharmonic X–H stretches were on average 2.6% from 12 measured ones, some of them on free surfaces. That failed our check, as it did no better between like cases than predicting no change. Against 10 measured levels of dangling bonds at Si and SiC under SiO₂, HSE06 was 0.58 eV off on average (28% of the gap). That failed our check, as it did no better between like cases than predicting no change. On Si its +1/0 levels were on average 0.31 eV too low (28%), and its 0/−1 levels 0.13 eV too high (12%). On SiC those of a C adatom over a second-layer C, which may not be the measured centre, were 2.01 eV too high (62%). Against 46 measured levels of main-group defects in bulk crystals, placed in the middle of such stacks' channels, HSE06 gave a value for 43, and was 0.13 eV off on average (7% of the gap). That missed our marks, but beat predicting no change between like cases. Against 24 measured levels of transition metals placed likewise, HSE06 was 0.18 eV off on average (13% of the gap). That passed our check. Against 9 measured levels in insulators, which are less surely assigned, HSE06 gave a value for 7, and was 0.54 eV off on average (8% of the insulator's calculated gap), mostly too low. That missed our marks, but beat predicting no change between like cases. Against 36 measured valence offsets at insulators, HSE06 was 0.73 eV off on average (36% of their size), mostly too low. That missed our marks, but beat predicting no change between like cases. HSE06's isotropic hyperfine couplings were a median of 22% from 9 measured ones. That missed our marks, but beat predicting no change between like cases. For SiO₂ on strained Si₀.₅Ge₀.₅(001), the HSE06 barrier for electrons from Si₀.₅Ge₀.₅ into amorphous SiO₂, as a mean over its interfaces, is 0.70 eV (23%) under one laboratory's measurement. On SiO₂ on strained Si₀.₅Ge₀.₅(001): The disorder of so small a cell leaves a built-in field of about 0.5 V/nm in the film, in HSE06, which shifts its levels with depth."}], "members": [{"member": "0%: a dangling bond on Si, backed by three Si, with Si", "note": "The stack was built round an H atom at this site, so a larger passivant may have less room than one that was there as the insulator grew.", "HSE06": 5.49, "HISS": 5.61, "r²SCAN": 5.66}, {"member": "25%: a dangling bond on Si, backed by three Si, with Si₀.₇₅Ge₀.₂₅", "note": "The stack was built round an H atom at this site, so a larger passivant may have less room than one that was there as the insulator grew.", "HSE06": 5.49, "HISS": 5.62, "r²SCAN": 5.66}, {"member": "50%: a dangling bond on Si, backed by two Si and one Ge, with Si₀.₅Ge₀.₅", "note": "The stack was built round an H atom at this site, so a larger passivant may have less room than one that was there as the insulator grew.", "HSE06": 5.51, "HISS": 5.64, "r²SCAN": 5.66}], "agreement": {"margin": 0.05, "all methods": {"on_each_member's_sign": {"agree": 3, "disagree": 0}, "on_each_pair's_order": {"agree": 0, "disagree": 0, "too_close_to_tell": 3}}, "HISS against HSE06": {"on_each_member's_sign": {"agree": 3, "disagree": 0}, "on_each_pair's_order": {"agree": 0, "disagree": 0, "too_close_to_tell": 3}, "mean_difference": 0.127, "mean_absolute_difference_as_percent_of_the_mean_size": 2.3, "mean_absolute_difference_in_changes_between_members_as_percent_of_their_mean_size": null}, "r²SCAN against HSE06": {"on_each_member's_sign": {"agree": 3, "disagree": 0}, "on_each_pair's_order": {"agree": 0, "disagree": 0, "too_close_to_tell": 3}, "mean_difference": 0.163, "mean_absolute_difference_as_percent_of_the_mean_size": 3.0, "mean_absolute_difference_in_changes_between_members_as_percent_of_their_mean_size": null}}}, {"quantity": "the energy that passivation takes up, in eV, with atoms exchanged with their elements and the Fermi level at mid-gap in the material that each member names", "methods_and_checks": [{"for": ["0%: a dangling bond on Si, backed by three Si, with Si"], "about": "Plane-wave PAW DFT, with waves that fade out about a cutoff of 510 eV and end at 561, the one k-point (¼, ¼, ¼) and 0.01 eV of Gaussian smearing. The meta-GGA r²SCAN and the screened hybrid HSE06 each relaxed all the atoms, at a fixed lattice. The learned potential PET-MAD proposed the forms. Each defect is in its lowest held charge, and a group such as OH is whole unless a note says otherwise. A layer's band edges are calculated apart, in the same functional on a k-mesh, and lined up by the potential at its inner atoms. They are the bulk material's, and lack a thin layer's confinement, though a monolayer's are those of the lone sheet. A crystal's have r²SCAN's shift from spin–orbit coupling, which nothing else has, and a glass's lie in the tails of its bands. Against 10 measured activation energies of H₂'s reaction with dangling bonds and of the H's loss, with zero-point terms, HSE06 was 0.35 eV off on average (16% of their size). That missed our marks, but beat predicting no change between like cases. The others' mean misses were: HISS 0.36 eV (17%), r²SCAN 0.39 eV (18%). At the Si and Ge of a channel, its barriers counted from H₂ in the gas were on average 0.33 eV too low (21%), and its energies to free an H atom 0.48 eV too high (18%). Some of the measured barriers count from H₂ dissolved in the oxide, which could move that first error by 0.1 eV (6%) either way. Those are all in Si, SiGe, SiC or SiO₂, and no other material's, passivant's or step's energy was checked. r²SCAN's anharmonic X–H stretches were on average 2.6% from 12 measured ones, some of them on free surfaces. That failed our check, as it did no better between like cases than predicting no change. Against 10 measured levels of dangling bonds at Si and SiC under SiO₂, HSE06 was 0.58 eV off on average (28% of the gap). That failed our check, as it did no better between like cases than predicting no change. On Si its +1/0 levels were on average 0.31 eV too low (28%), and its 0/−1 levels 0.13 eV too high (12%). On SiC those of a C adatom over a second-layer C, which may not be the measured centre, were 2.01 eV too high (62%). Against 46 measured levels of main-group defects in bulk crystals, placed in the middle of such stacks' channels, HSE06 gave a value for 43, and was 0.13 eV off on average (7% of the gap). That missed our marks, but beat predicting no change between like cases. Against 24 measured levels of transition metals placed likewise, HSE06 was 0.18 eV off on average (13% of the gap). That passed our check. Against 9 measured levels in insulators, which are less surely assigned, HSE06 gave a value for 7, and was 0.54 eV off on average (8% of the insulator's calculated gap), mostly too low. That missed our marks, but beat predicting no change between like cases. Against 36 measured valence offsets at insulators, HSE06 was 0.73 eV off on average (36% of their size), mostly too low. That missed our marks, but beat predicting no change between like cases. HSE06's isotropic hyperfine couplings were a median of 22% from 9 measured ones. That missed our marks, but beat predicting no change between like cases. For SiO₂ on Si(001) (model 3), the HSE06 barrier for holes from Si into amorphous SiO₂, as a mean over its interfaces, is 0.69 eV (15%) under the median of 4 laboratories' measurements. For SiO₂ on Si(001) (model 3), the HSE06 barrier for electrons from the valence edge of Si into amorphous SiO₂, as a mean over its interfaces, is 0.55 eV (13%) under the median of 2 laboratories' measurements. On SiO₂ on Si(001) (model 3): The disorder of so small a cell leaves a built-in field of about 0.5 V/nm in the film, in HSE06, which shifts its levels with depth."}, {"for": ["25%: a dangling bond on Si, backed by three Si, with Si₀.₇₅Ge₀.₂₅"], "about": "Plane-wave PAW DFT, with waves that fade out about a cutoff of 510 eV and end at 561, the one k-point (¼, ¼, ¼) and 0.01 eV of Gaussian smearing. The meta-GGA r²SCAN and the screened hybrid HSE06 each relaxed all the atoms, at a fixed lattice. The learned potential PET-MAD proposed the forms. Each defect is in its lowest held charge, and a group such as OH is whole unless a note says otherwise. A layer's band edges are calculated apart, in the same functional on a k-mesh, and lined up by the potential at its inner atoms. They are the bulk material's, and lack a thin layer's confinement, though a monolayer's are those of the lone sheet. A crystal's have r²SCAN's shift from spin–orbit coupling, which nothing else has, and a glass's lie in the tails of its bands. Against 10 measured activation energies of H₂'s reaction with dangling bonds and of the H's loss, with zero-point terms, HSE06 was 0.35 eV off on average (16% of their size). That missed our marks, but beat predicting no change between like cases. The others' mean misses were: HISS 0.36 eV (17%), r²SCAN 0.39 eV (18%). At the Si and Ge of a channel, its barriers counted from H₂ in the gas were on average 0.33 eV too low (21%), and its energies to free an H atom 0.48 eV too high (18%). Some of the measured barriers count from H₂ dissolved in the oxide, which could move that first error by 0.1 eV (6%) either way. Those are all in Si, SiGe, SiC or SiO₂, and no other material's, passivant's or step's energy was checked. r²SCAN's anharmonic X–H stretches were on average 2.6% from 12 measured ones, some of them on free surfaces. That failed our check, as it did no better between like cases than predicting no change. Against 10 measured levels of dangling bonds at Si and SiC under SiO₂, HSE06 was 0.58 eV off on average (28% of the gap). That failed our check, as it did no better between like cases than predicting no change. On Si its +1/0 levels were on average 0.31 eV too low (28%), and its 0/−1 levels 0.13 eV too high (12%). On SiC those of a C adatom over a second-layer C, which may not be the measured centre, were 2.01 eV too high (62%). Against 46 measured levels of main-group defects in bulk crystals, placed in the middle of such stacks' channels, HSE06 gave a value for 43, and was 0.13 eV off on average (7% of the gap). That missed our marks, but beat predicting no change between like cases. Against 24 measured levels of transition metals placed likewise, HSE06 was 0.18 eV off on average (13% of the gap). That passed our check. Against 9 measured levels in insulators, which are less surely assigned, HSE06 gave a value for 7, and was 0.54 eV off on average (8% of the insulator's calculated gap), mostly too low. That missed our marks, but beat predicting no change between like cases. Against 36 measured valence offsets at insulators, HSE06 was 0.73 eV off on average (36% of their size), mostly too low. That missed our marks, but beat predicting no change between like cases. HSE06's isotropic hyperfine couplings were a median of 22% from 9 measured ones. That missed our marks, but beat predicting no change between like cases. On SiO₂ on strained Si₀.₇₅Ge₀.₂₅(001): The disorder of so small a cell leaves a built-in field of about 0.5 V/nm in the film, in HSE06, which shifts its levels with depth. The alloy's order has two planes of pure Si and two of half Ge in turn, which a trend with depth will follow. The three planes beside interface 2 have no Ge."}, {"for": ["50%: a dangling bond on Si, backed by two Si and one Ge, with Si₀.₅Ge₀.₅"], "about": "Plane-wave PAW DFT, with waves that fade out about a cutoff of 510 eV and end at 561, the one k-point (¼, ¼, ¼) and 0.01 eV of Gaussian smearing. The meta-GGA r²SCAN and the screened hybrid HSE06 each relaxed all the atoms, at a fixed lattice. The learned potential PET-MAD proposed the forms. Each defect is in its lowest held charge, and a group such as OH is whole unless a note says otherwise. A layer's band edges are calculated apart, in the same functional on a k-mesh, and lined up by the potential at its inner atoms. They are the bulk material's, and lack a thin layer's confinement, though a monolayer's are those of the lone sheet. A crystal's have r²SCAN's shift from spin–orbit coupling, which nothing else has, and a glass's lie in the tails of its bands. Against 10 measured activation energies of H₂'s reaction with dangling bonds and of the H's loss, with zero-point terms, HSE06 was 0.35 eV off on average (16% of their size). That missed our marks, but beat predicting no change between like cases. The others' mean misses were: HISS 0.36 eV (17%), r²SCAN 0.39 eV (18%). At the Si and Ge of a channel, its barriers counted from H₂ in the gas were on average 0.33 eV too low (21%), and its energies to free an H atom 0.48 eV too high (18%). Some of the measured barriers count from H₂ dissolved in the oxide, which could move that first error by 0.1 eV (6%) either way. Those are all in Si, SiGe, SiC or SiO₂, and no other material's, passivant's or step's energy was checked. r²SCAN's anharmonic X–H stretches were on average 2.6% from 12 measured ones, some of them on free surfaces. That failed our check, as it did no better between like cases than predicting no change. Against 10 measured levels of dangling bonds at Si and SiC under SiO₂, HSE06 was 0.58 eV off on average (28% of the gap). That failed our check, as it did no better between like cases than predicting no change. On Si its +1/0 levels were on average 0.31 eV too low (28%), and its 0/−1 levels 0.13 eV too high (12%). On SiC those of a C adatom over a second-layer C, which may not be the measured centre, were 2.01 eV too high (62%). Against 46 measured levels of main-group defects in bulk crystals, placed in the middle of such stacks' channels, HSE06 gave a value for 43, and was 0.13 eV off on average (7% of the gap). That missed our marks, but beat predicting no change between like cases. Against 24 measured levels of transition metals placed likewise, HSE06 was 0.18 eV off on average (13% of the gap). That passed our check. Against 9 measured levels in insulators, which are less surely assigned, HSE06 gave a value for 7, and was 0.54 eV off on average (8% of the insulator's calculated gap), mostly too low. That missed our marks, but beat predicting no change between like cases. Against 36 measured valence offsets at insulators, HSE06 was 0.73 eV off on average (36% of their size), mostly too low. That missed our marks, but beat predicting no change between like cases. HSE06's isotropic hyperfine couplings were a median of 22% from 9 measured ones. That missed our marks, but beat predicting no change between like cases. For SiO₂ on strained Si₀.₅Ge₀.₅(001), the HSE06 barrier for electrons from Si₀.₅Ge₀.₅ into amorphous SiO₂, as a mean over its interfaces, is 0.70 eV (23%) under one laboratory's measurement. On SiO₂ on strained Si₀.₅Ge₀.₅(001): The disorder of so small a cell leaves a built-in field of about 0.5 V/nm in the film, in HSE06, which shifts its levels with depth."}], "members": [{"member": "0%: a dangling bond on Si, backed by three Si, with Si", "note": "The stack was built round an H atom at this site, so a larger passivant may have less room than one that was there as the insulator grew.", "HSE06": -4.72, "HISS": -4.97, "r²SCAN": -4.8}, {"member": "25%: a dangling bond on Si, backed by three Si, with Si₀.₇₅Ge₀.₂₅", "note": "The stack was built round an H atom at this site, so a larger passivant may have less room than one that was there as the insulator grew.", "HSE06": -4.72, "HISS": -4.97, "r²SCAN": -4.8}, {"member": "50%: a dangling bond on Si, backed by two Si and one Ge, with Si₀.₅Ge₀.₅", "note": "The stack was built round an H atom at this site, so a larger passivant may have less room than one that was there as the insulator grew.", "HSE06": -4.73, "HISS": -4.99, "r²SCAN": -4.81}], "agreement": {"margin": 0.05, "all methods": {"on_each_member's_sign": {"agree": 3, "disagree": 0}, "on_each_pair's_order": {"agree": 0, "disagree": 0, "too_close_to_tell": 3}}, "HISS against HSE06": {"on_each_member's_sign": {"agree": 3, "disagree": 0}, "on_each_pair's_order": {"agree": 0, "disagree": 0, "too_close_to_tell": 3}, "mean_difference": -0.253, "mean_absolute_difference_as_percent_of_the_mean_size": 5.4, "mean_absolute_difference_in_changes_between_members_as_percent_of_their_mean_size": null}, "r²SCAN against HSE06": {"on_each_member's_sign": {"agree": 3, "disagree": 0}, "on_each_pair's_order": {"agree": 0, "disagree": 0, "too_close_to_tell": 3}, "mean_difference": -0.08, "mean_absolute_difference_as_percent_of_the_mean_size": 1.7, "mean_absolute_difference_in_changes_between_members_as_percent_of_their_mean_size": null}}}]}